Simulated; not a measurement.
{"formula": "BaYON", "space_group": "Pca2_1", "property": "band gap", "method": {"name": "HSE06, without phonons or spin–orbit coupling, but for the values that name the coupling", "program": "dft", "known_error": "In our tests on 150 semiconductors to which it gave 1 to 4 eV, HSE06 missed the measured gap by 0.3 eV on average, and was up to about 1 eV too narrow in ionic ones."}, "notes": ["HSE06's band edges were sought on its k-mesh, at points where the ground state's bands lie at or near their edges, and where its own levels pointed to a narrower gap. So a place that symmetry doesn't fix is usually taken from those bands, and is only rough.", "Coordinates of k are in the reciprocal axes of the conventional cell."], "values": {"band_gap_eV": 2.8, "gap_type": "indirect", "valence_top_at": "near k = (0.33, 0, 0)", "conduction_bottom_at": "Γ", "least_direct_gap_eV": 2.87, "least_direct_gap_at": "Γ", "band_gap_with_spin_orbit_eV": 2.79}, "structure": {"cell": {"a": 7.164, "b": 8.492, "c": 5.519}, "sites": [["Ba", "4a", 0.0803, 0.1399, 0], ["Y", "4a", 0.0901, 0.6084, 0.0159], ["O", "4a", 0.0495, 0.1566, 0.4837], ["N", "4a", 0.0997, 0.5979, 0.4283]], "relaxed_in": "r²SCAN", "starting_structure": "a calculated one from the Open Quantum Materials Database"}, "ground_state": {"method": "r²SCAN", "program": "dft", "energy_above_hull_meV_per_atom": 137, "band_gap_eV": 2.2, "magnetic_order": "none"}, "notes_on_the_results": {"notes": ["At their nearest, the two edges' k-points lie 0.29 Å⁻¹ apart.", "The gap with spin–orbit coupling is HSE06's, less the 0.01 eV that the coupling takes from the gap in r²SCAN on this structure."]}, "run_times": {"this_property": ["HSE06 single point with band energies (16 atoms, 36 k-points, bands at 7 k-points): 28 s on 16 vCPUs (AMD EPYC).", "r²SCAN+SOC single point with band energies (16 atoms, 36 k-points, with a search for the band edges over many further k-points): 56 s on 16 vCPUs (AMD EPYC).", "Together these used 22 vCPU-minutes.", "Of these, the runs added for a study of the band edges with spin–orbit coupling (methods run: r²SCAN+SOC) used 15 vCPU-minutes.", "A calculation may also rest on runs that weren't added for it."]}}